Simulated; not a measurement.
{"formula": "Co2Zr3B2N3", "space_group": "I4/mmm", "property": "plasma frequency and Fermi velocity", "method": {"name": "r²SCAN", "program": "The DFT code and BoltzTraP2 26.3.1", "known_error": "In our tests on 28 metals, its plasma frequencies missed the measured ones by 13% in the median and were mostly too high, most of all in the magnets Fe and FeSn, at 1.7 and 2.6 times the measured."}, "notes": ["BoltzTraP2 interpolated the bands from 198 irreducible k-points. The sums over the Fermi surface are at 300 K, without spin–orbit coupling. The plasma frequency is Drude's, unscreened. All electrons are taken to have one mean free path λ, which isn't calculated. Correlations that make electrons heavier are left out.", "The remaining notes are on the crystal's structure and ground state.", "r²SCAN puts the magnetic metals Cr, Fe and Co too low in energy beside many of their compounds, so this crystal's energy above the hull may be too high."], "values": {"plasma_frequency_eV": 3.74, "rms_fermi_velocity_1e5_m_per_s": 3.65, "resistivity_times_mean_free_path_1e-16_ohm_m2": 14.6, "lowest_plasma_frequency_eV": 2.49, "highest_plasma_frequency_eV": 4.23, "resistivity_times_mean_free_path_along_best_axis_1e-16_ohm_m2": 11.8, "resistivity_times_mean_free_path_along_worst_axis_1e-16_ohm_m2": 27.5}, "structure": {"cell": {"a": 3.333, "c": 19.081}, "sites": [["Co", "4d", 0, 0.5, 0.25], ["Zr", "2a", 0, 0, 0], ["Zr", "4e", 0, 0, 0.3689], ["B", "4e", 0, 0, 0.1911], ["N", "2b", 0, 0, 0.5], ["N", "4e", 0, 0, 0.1116]], "relaxed_in": "r²SCAN", "starting_structure": "a calculated one from the Alexandria database"}, "ground_state": {"method": "r²SCAN", "program": "dft", "energy_above_hull_meV_per_atom": 72, "magnetic_order": "none"}, "notes_on_the_results": {"notes": ["The plasma frequency is 4.23 eV in the ab plane and 2.49 along c, with a root mean square of 3.74. On their own k-mesh, these sums have 0.43 states per eV and atom at the Fermi level.", "The resistivity times λ is 11.8 × 10⁻¹⁶ Ω m² in the ab plane and 27.5 along c, with a harmonic mean of 14.6."]}, "run_times": {"this_property": ["r²SCAN single point with band energies (10 atoms, 400 k-points, bands at 72 k-points): 16 s on 4 vCPUs (Intel Xeon).", "r²SCAN single point with band energies, 2 runs (10 atoms, 400 k-points): 6 s (bands at 198 k-points) and 7 s (bands at 320 k-points) on 16 vCPUs (AMD EPYC).", "BoltzTraP2, band interpolation and Boltzmann transport, 2 runs (10 atoms): 3 s (4 bands, 72 irreducible k-points) and 4 s (5 bands, 198 irreducible k-points) on 4 vCPUs (AMD EPYC).", "Together these used 5.0 vCPU-minutes."]}}